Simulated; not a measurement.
{"material": "amorphous Ti₀.₇Hf₀.₃O₂ on GaN", "family": "amorphous insulators on GaN and silicon carbide", "design": {"channel": "GaN", "host": "Ti", "guest": "Hf", "share": 0.3, "nitrogen": 0}, "what": "one cell of amorphous Ti₀.₇Hf₀.₃O₂", "formula": "Hf10Ti24O68", "method": "Quenched from the melt with the learned potential PET-MAD, which also gave the vibrations, and relaxed with its cell in r²SCAN (our DFT code). The gap with vibrations is from one snapshot, so its difference from the gap at rest is noisy. A gap is at Γ. It passes over one filled level for every 20 anions, and up to as many empty ones that are spread over fewer than ten atoms. The number of empty levels that are passed over is 0 in r²SCAN, 0 in HSE06, and in dielectric-dependent PBE0 0 at rest and 2 in the snapshot. So those four gaps may not all end on the same level. With no empty level passed over in each, and the same filled ones, the gaps would be 3.17, 4.34, 4.78 and 4.40 eV. Our DFT code is version 0.2.0, and VASP is version 6.6.1, in our patched build r10. PET-MAD gives forces in two ways, as the gradient of its energy and by a quicker direct prediction, which needn't agree with it. This cell was quenched with the gradient, and the glasses in the method's own check against measurements with the direct forces. The optical permittivity is from r²SCAN in VASP.", "check_against_measurements": {"summary": "Barriers for holes were compared with 18 photoemission values from three groups, mostly of simple oxides on GaN. A change of insulator within one group's values was 0.63 eV off, against 1.03 eV for predicting no change, but among the metal oxides alone it was hardly better than predicting no change. Barriers for electrons failed the same check (1.6 eV off, no better than no change), and oxynitrides, the interface's own dipole and the other properties are unchecked.", "properties": {"barrier for holes": {"bar": "missed, with an error in a change of 0.63 eV, where 0.5 was allowed and predicting no change gives 1.03", "least_change_taken_as_resolved": "0.65 eV"}}, "failed": {"barrier for electrons": "an error in a change of 1.63 eV, against a bar of 0.50 and 1.60 for predicting no change"}}, "known_limit": "Against 12 measured cases on GaN and SiC, ten of this method's conduction edges were within about 0.8 eV, as often high as low. MgO's was about 3 eV too low, and that of an oxide of Al and Ti 1.5 eV too high. So a change in the barrier for electrons between insulators was no better than predicting none.", "caveats": ["By our own rule, a cell is partly crystallised if its cations' strongest Bragg peak is over half a perfect crystal's. Glassy ones have 0.15 to 0.4 of it, and some lie between.", "The hybrid's gaps of these glasses can miss those of real films by about 2 eV either way. Silica's is 9.9 eV against a measured 8.9 (Afanas'ev and Stesmans, 2000), and MgO's barriers on GaN are 2.3 eV for holes and 0.1 for electrons, against a measured 1.2 and 2.8 (Supardan and colleagues, 2019)."], "quench_ps": 13.8, "partly_crystallised": false, "density_g_cm3": 5.087, "optical_permittivity_zz": 4.631, "gap_ev": {"r2scan": 3.166, "hse06": 4.338, "dielectric_dependent_pbe0": 4.778, "dielectric_dependent_pbe0_with_vibrations": 4.744}, "cations": {"Hf": {"anions_around": 6.3, "median_bond_angstrom": 2.1}, "Ti": {"anions_around": 5.417, "median_bond_angstrom": 1.942}}, "largest_force_left_ev_angstrom": 0.063, "structure_from_learned_potential": {"lattice_angstrom": [[11.024, 0.0, 0.0], [0.0, 11.024, 0.0], [0.0, 0.0, 11.024]], "sites_fractional": [["O", 0.6576, 0.1917, 0.9713], ["O", 0.0509, 0.8769, 0.6737], ["O", 0.6735, 0.7618, 0.0157], ["O", 0.9084, 0.6186, 0.054], ["Ti", 0.7153, 0.0202, 0.5633], ["Ti", 0.0316, 0.0517, 0.6418], ["O", 0.9605, 0.6922, 0.5014], ["Ti", 0.0018, 0.7071, 0.9528], ["O", 0.1831, 0.8647, 0.4597], ["O", 0.2753, 0.2631, 0.2275], ["Hf", 0.3655, 0.3602, 0.7174], ["O", 0.1942, 0.2608, 0.0266], ["Ti", 0.3202, 0.0768, 0.8187], ["O", 0.7231, 0.7902, 0.7496], ["O", 0.6569, 0.9836, 0.3932], ["Hf", 0.6176, 0.1488, 0.3255], ["Ti", 0.3011, 0.693, 0.1369], ["Ti", 0.2137, 0.8673, 0.6417], ["O", 0.9342, 0.3492, 0.5761], ["Ti", 0.644, 0.4487, 0.2526], ["O", 0.4099, 0.6332, 0.0037], ["Ti", 0.9202, 0.3562, 0.7379], ["O", 0.8058, 0.3968, 0.1012], ["Hf", 0.8883, 0.7757, 0.6483], ["O", 0.7394, 0.7367, 0.5274], ["O", 0.0102, 0.1138, 0.4943], ["O", 0.4823, 0.21, 0.426], ["O", 0.3983, 0.1138, 0.986], ["O", 0.4539, 0.1373, 0.7537], ["O", 0.9884, 0.1657, 0.7571], ["O", 0.7181, 0.2939, 0.2815], ["O", 0.498, 0.7354, 0.7895], ["O", 0.3803, 0.3802, 0.9814], ["Hf", 0.1986, 0.4461, 0.9666], ["O", 0.5479, 0.341, 0.7495], ["O", 0.6977, 0.0756, 0.1626], ["O", 0.2902, 0.504, 0.8162], ["O", 0.4864, 0.7175, 0.5038], ["O", 0.5209, 0.3697, 0.1485], ["O", 0.2388, 0.101, 0.4002], ["Ti", 0.0896, 0.1988, 0.8955], ["Ti", 0.1689, 0.4636, 0.2882], ["Hf", 0.0831, 0.7285, 0.3663], ["Hf", 0.3998, 0.561, 0.4437], ["O", 0.8474, 0.502, 0.7505], ["O", 0.1649, 0.0369, 0.1845], ["O", 0.1523, 0.6336, 0.9472], ["Ti", 0.5451, 0.8613, 0.4216], ["O", 0.7534, 0.1649, 0.4762], ["Ti", 0.3247, 0.2476, 0.4223], ["Ti", 0.3809, 0.2488, 0.0992], ["O", 0.3102, 0.4143, 0.3767], ["O", 0.2494, 0.5296, 0.1445], ["O", 0.1643, 0.0413, 0.9254], ["O", 0.3934, 0.4951, 0.6017], ["O", 0.1884, 0.8074, 0.2186], ["O", 0.0783, 0.3251, 0.3453], ["O", 0.4104, 0.9296, 0.3608], ["Ti", 0.6207, 0.8219, 0.8763], ["Hf", 0.0937, 0.2177, 0.1824], ["O", 0.2433, 0.2311, 0.8081], ["O", 0.624, 0.5026, 0.9142], ["O", 0.2281, 0.6154, 0.3817], ["Hf", 0.8034, 0.2159, 0.102], ["O", 0.5564, 0.4912, 0.3765], ["O", 0.054, 0.3728, 0.8609], ["O", 0.0581, 0.4084, 0.1301], ["O", 0.8618, 0.9541, 0.599], ["Hf", 0.3176, 0.7069, 0.8438], ["Ti", 0.1625, 0.9286, 0.0517], ["O", 0.9708, 0.1835, 0.0234], ["O", 0.6571, 0.7656, 0.3059], ["O", 0.9165, 0.7822, 0.2942], ["O", 0.9218, 0.1836, 0.2477], ["O", 0.1966, 0.0463, 0.6607], ["O", 0.2831, 0.8185, 0.0055], ["Ti", 0.2503, 0.9603, 0.3328], ["O", 0.6939, 0.0903, 0.7075], ["O", 0.2359, 0.7113, 0.6808], ["Ti", 0.5983, 0.7184, 0.6368], ["O", 0.7658, 0.2991, 0.7821], ["Ti", 0.8106, 0.6959, 0.3749], ["O", 0.0214, 0.8582, 0.0187], ["O", 0.0319, 0.5671, 0.2885], ["O", 0.6275, 0.562, 0.6547], ["O", 0.5166, 0.9007, 0.1247], ["O", 0.6051, 0.5765, 0.1432], ["Ti", 0.5822, 0.7494, 0.1588], ["Ti", 0.6849, 0.456, 0.7708], ["Ti", 0.6156, 0.1879, 0.8075], ["Ti", 0.556, 0.0472, 0.0604], ["O", 0.9459, 0.7132, 0.8061], ["Hf", 0.9159, 0.2446, 0.4284], ["O", 0.2916, 0.2777, 0.5758], ["O", 0.797, 0.5439, 0.2975], ["O", 0.3145, 0.898, 0.7816], ["O", 0.5779, 0.9068, 0.5826], ["O", 0.4833, 0.1432, 0.1898], ["Ti", 0.5082, 0.4936, 0.0264], ["O", 0.4254, 0.7019, 0.2373], ["Ti", 0.9167, 0.5035, 0.1634], ["O", 0.5882, 0.9782, 0.9016]]}, "structure_after_r2scan": {"lattice_angstrom": [[10.686, -0.015, -0.486], [-0.015, 11.288, -0.129], [-0.486, -0.129, 10.906]], "sites_fractional": [["O", 0.659, 0.1936, 0.9558], ["O", 0.0615, 0.8813, 0.6878], ["O", 0.6812, 0.7571, 0.02], ["O", 0.8798, 0.6004, 0.0436], ["Ti", 0.717, 0.014, 0.5593], ["Ti", 0.0243, 0.0519, 0.637], ["O", 0.9769, 0.6924, 0.5043], ["Ti", 0.9846, 0.6957, 0.9643], ["O", 0.1752, 0.8772, 0.4577], ["O", 0.2899, 0.2809, 0.232], ["Hf", 0.3413, 0.3709, 0.7401], ["O", 0.1984, 0.2576, 0.0301], ["Ti", 0.3194, 0.0775, 0.8089], ["O", 0.7458, 0.7898, 0.7549], ["O", 0.6341, 0.9863, 0.3863], ["Hf", 0.6188, 0.1553, 0.3317], ["Ti", 0.2893, 0.6937, 0.1384], ["Ti", 0.2198, 0.8756, 0.6408], ["O", 0.935, 0.3618, 0.571], ["Ti", 0.6512, 0.4472, 0.2694], ["O", 0.4293, 0.6511, 0.0156], ["Ti", 0.9082, 0.3671, 0.7294], ["O", 0.8024, 0.3833, 0.1164], ["Hf", 0.9092, 0.7678, 0.6554], ["O", 0.7515, 0.7126, 0.5353], ["O", 0.0078, 0.1171, 0.4932], ["O", 0.4816, 0.2048, 0.4331], ["O", 0.3983, 0.1158, 0.9775], ["O", 0.4549, 0.1258, 0.7451], ["O", 0.9773, 0.169, 0.7445], ["O", 0.7312, 0.3038, 0.3226], ["O", 0.51, 0.7396, 0.7857], ["O", 0.3766, 0.3812, 0.9659], ["Hf", 0.1874, 0.4501, 0.9843], ["O", 0.5264, 0.3415, 0.7454], ["O", 0.6986, 0.0909, 0.1657], ["O", 0.2629, 0.5359, 0.8444], ["O", 0.4808, 0.7221, 0.4936], ["O", 0.5286, 0.3672, 0.1476], ["O", 0.2104, 0.1179, 0.365], ["Ti", 0.0851, 0.1992, 0.8893], ["Ti", 0.1886, 0.46, 0.2932], ["Hf", 0.0993, 0.7202, 0.374], ["Hf", 0.4179, 0.5503, 0.4854], ["O", 0.8277, 0.5074, 0.7466], ["O", 0.1622, 0.0284, 0.1597], ["O", 0.1268, 0.6222, 0.0195], ["Ti", 0.5315, 0.8518, 0.3939], ["O", 0.7651, 0.1509, 0.4788], ["Ti", 0.3196, 0.2469, 0.4306], ["Ti", 0.3839, 0.2534, 0.0967], ["O", 0.3269, 0.4115, 0.4018], ["O", 0.2831, 0.5227, 0.157], ["O", 0.1499, 0.0384, 0.9042], ["O", 0.3574, 0.5069, 0.6379], ["O", 0.1847, 0.8008, 0.2238], ["O", 0.0917, 0.3303, 0.3517], ["O", 0.3911, 0.9405, 0.3553], ["Ti", 0.6396, 0.8237, 0.8768], ["Hf", 0.1079, 0.2115, 0.1912], ["O", 0.2334, 0.2299, 0.8077], ["O", 0.6123, 0.505, 0.9081], ["O", 0.2516, 0.6118, 0.3916], ["Hf", 0.8093, 0.2107, 0.0904], ["O", 0.5664, 0.4914, 0.3892], ["O", 0.0435, 0.3728, 0.8617], ["O", 0.0649, 0.4032, 0.1314], ["O", 0.8673, 0.9427, 0.5915], ["Hf", 0.3316, 0.7116, 0.8373], ["Ti", 0.1477, 0.9277, 0.0224], ["O", 0.9719, 0.18, 0.0168], ["O", 0.6605, 0.7648, 0.3043], ["O", 0.9243, 0.7705, 0.2921], ["O", 0.9316, 0.1832, 0.2456], ["O", 0.2011, 0.0493, 0.6547], ["O", 0.2626, 0.8064, 0.9935], ["Ti", 0.2292, 0.9634, 0.3229], ["O", 0.6954, 0.0828, 0.7046], ["O", 0.2465, 0.7208, 0.6681], ["Ti", 0.612, 0.7266, 0.6267], ["O", 0.7501, 0.3068, 0.7562], ["Ti", 0.8181, 0.6933, 0.3738], ["O", 0.9982, 0.8552, 0.0035], ["O", 0.0481, 0.5645, 0.2824], ["O", 0.5926, 0.5615, 0.6364], ["O", 0.5224, 0.9025, 0.1196], ["O", 0.6104, 0.573, 0.154], ["Ti", 0.5741, 0.7426, 0.1443], ["Ti", 0.6622, 0.4607, 0.7582], ["Ti", 0.6149, 0.1919, 0.7906], ["Ti", 0.5535, 0.0442, 0.0579], ["O", 0.9851, 0.6865, 0.8027], ["Hf", 0.9142, 0.2526, 0.422], ["O", 0.2924, 0.2776, 0.5857], ["O", 0.8111, 0.5421, 0.3019], ["O", 0.3255, 0.9035, 0.7884], ["O", 0.5898, 0.8909, 0.5679], ["O", 0.478, 0.1429, 0.188], ["Ti", 0.5091, 0.496, 0.0282], ["O", 0.4267, 0.7338, 0.2393], ["Ti", 0.9191, 0.4995, 0.162], ["O", 0.6019, 0.9724, 0.909]]}, "run_times": ["r²SCAN and HSE06 on the channel's crystal in our DFT code (4 atoms): 11 s on 16 vCPUs (Intel Xeon).", "melt and quench of the insulator on the channel with PET-MAD, 10 runs (285 atoms): 932 to 2,369 s each on 16 vCPUs (AMD EPYC, Intel Xeon).", "r²SCAN relaxation of the stack in our DFT code, 10 runs (375 atoms): 422 to 1,216 s each on 16 vCPUs (AMD EPYC, Intel Xeon).", "melt, quench and vibrations of the glass with PET-MAD, on its energy's gradient, 6 runs (102 atoms): 4,078 to 4,319 s each on 4 vCPUs (AMD EPYC).", "r²SCAN relaxation of the glass in our DFT code, 6 runs (102 atoms): 180 to 432 s each on 16 vCPUs (AMD EPYC).", "levels of the glass in our DFT code, once with HSE06 and twice with dielectric-dependent PBE0, 6 runs (102 atoms): 377 to 1,117 s each on 16 vCPUs (AMD EPYC, Intel Xeon)."]}